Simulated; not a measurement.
{"series": "Light impurities in V₂N, between the sites", "what_changes": "the guest", "about": "These values are gathered from the members' own records, and the series may have further members that aren't given here. A pair of members is compared in the methods that have both. The methods disagree on it if two put it in opposite orders, each by more than any stated margin, and it's otherwise too close to tell if one is within that margin. Signs are counted likewise. A percentage is null where the mean size is within the margin. Agreement between methods doesn't show that they're right.", "quantities": [{"quantity": "the static solution energy from the guest's element, in eV", "methods_and_checks": ["Calculated in VASP, in an ideal crystal, at r²SCAN's structures, which began from learned potentials' searches. The other methods are single points. We found no sound measurement for this sort of guest and host, so these values are unchecked."], "members": [{"member": "H", "note": "The guest's element is taken as H₂ gas.", "r²SCAN": -0.08, "r²SCAN+rVV10": -0.13, "PBEsol": -0.28, "RPBE": 0.09}, {"member": "B", "note": "The guest's element is taken as α-rhombohedral B. This crystal has empty places, and in the lowest interstitial at least one of its atoms has left its own site, which may take a high barrier. The values assume that such an atom stays near, though it may go off altogether and leave the guest with a vacancy. By the quicker settings, the guest in the undisturbed crystal lies about 0.1 eV higher, and would have a higher solution energy, a stronger binding to vacancies and perhaps a lower barrier, by up to that much. Its own record lists a doubt.", "r²SCAN": 0.63, "r²SCAN+rVV10": 0.62, "PBEsol": 0.66, "RPBE": 0.62}, {"member": "C", "note": "The guest's element is taken as diamond, which is not its standard state. This crystal has empty places, and in the lowest interstitial at least one of its atoms has left its own site, which may take a high barrier. The values assume that such an atom stays near, though it may go off altogether and leave the guest with a vacancy. By the quicker settings, the guest in the undisturbed crystal lies about 0.2 eV higher, and would have a higher solution energy, a stronger binding to vacancies and perhaps a lower barrier, by up to that much. Its own record lists a doubt.", "r²SCAN": -0.1, "r²SCAN+rVV10": -0.12, "PBEsol": -0.09, "RPBE": -0.04}, {"member": "O", "note": "The guest's element is taken as O₂ gas.", "r²SCAN": -2.38, "r²SCAN+rVV10": -2.53, "PBEsol": -2.38, "RPBE": -1.64}, {"member": "F", "note": "The guest's element is taken as F₂ gas.", "r²SCAN": -0.7, "r²SCAN+rVV10": -0.81, "PBEsol": -0.07, "RPBE": 0.13}, {"member": "Cl", "note": "The guest's element is taken as Cl₂ gas. In its lowest form the guest has taken a host atom's site, and pushed that atom out. This crystal has empty places, and in the lowest interstitial at least one of its atoms has left its own site, which may take a high barrier. The values assume that such an atom stays near, though it may go off altogether and leave the guest with a vacancy. By the quicker settings, the guest in the undisturbed crystal lies about 0.6 eV higher, and would have a higher solution energy, a stronger binding to vacancies and perhaps a lower barrier, by up to that much. Its own record lists a doubt.", "r²SCAN": 4.11, "r²SCAN+rVV10": 3.94, "PBEsol": 3.72, "RPBE": 4.4}], "agreement": {"margin": 0.03, "all methods": {"on_each_member's_sign": {"agree": 4, "disagree": 2}, "on_each_pair's_order": {"agree": 12, "disagree": 3}}, "r²SCAN+rVV10 against r²SCAN": {"on_each_member's_sign": {"agree": 6, "disagree": 0}, "on_each_pair's_order": {"agree": 14, "disagree": 0, "too_close_to_tell": 1}, "mean_difference": -0.085, "mean_absolute_difference_as_percent_of_the_mean_size": 6.4, "mean_absolute_difference_in_changes_between_members_as_percent_of_their_mean_size": 3.4}, "PBEsol against r²SCAN": {"on_each_member's_sign": {"agree": 6, "disagree": 0}, "on_each_pair's_order": {"agree": 12, "disagree": 1, "too_close_to_tell": 2}, "mean_difference": 0.0133, "mean_absolute_difference_as_percent_of_the_mean_size": 15.8, "mean_absolute_difference_in_changes_between_members_as_percent_of_their_mean_size": 15.9}, "RPBE against r²SCAN": {"on_each_member's_sign": {"agree": 4, "disagree": 2}, "on_each_pair's_order": {"agree": 12, "disagree": 2, "too_close_to_tell": 1}, "mean_difference": 0.347, "mean_absolute_difference_as_percent_of_the_mean_size": 26.2, "mean_absolute_difference_in_changes_between_members_as_percent_of_their_mean_size": 17.4}}}, {"quantity": "the static migration barrier in the easiest direction, in eV", "methods_and_checks": [{"for": ["H"], "about": "Calculated in VASP, in an ideal crystal, at r²SCAN's structures, which began from learned potentials' searches. The other methods are single points. A check against measurements of hydrogen in compounds had too few cases for a verdict."}, {"for": ["B", "C", "O"], "about": "Calculated in VASP, in an ideal crystal, at r²SCAN's structures, which began from learned potentials' searches. The other methods are single points. A check against measurements of B, C, N or O in compounds had too few cases for a verdict."}, {"for": ["F", "Cl"], "about": "Calculated in VASP, in an ideal crystal, at r²SCAN's structures, which began from learned potentials' searches. The other methods are single points. We found no sound measurement for this sort of guest and host, so these values are unchecked."}], "members": [{"member": "H", "r²SCAN": 0.68, "r²SCAN+rVV10": 0.7, "PBEsol": 0.73, "RPBE": 0.63}, {"member": "B", "note": "This crystal has empty places, and in the lowest interstitial at least one of its atoms has left its own site, which may take a high barrier. The values assume that such an atom stays near, though it may go off altogether and leave the guest with a vacancy. By the quicker settings, the guest in the undisturbed crystal lies about 0.1 eV higher, and would have a higher solution energy, a stronger binding to vacancies and perhaps a lower barrier, by up to that much. Its own record lists a doubt.", "r²SCAN": 2.4, "r²SCAN+rVV10": 2.4, "PBEsol": 2.37, "RPBE": 2.32}, {"member": "C", "note": "This crystal has empty places, and in the lowest interstitial at least one of its atoms has left its own site, which may take a high barrier. The values assume that such an atom stays near, though it may go off altogether and leave the guest with a vacancy. By the quicker settings, the guest in the undisturbed crystal lies about 0.2 eV higher, and would have a higher solution energy, a stronger binding to vacancies and perhaps a lower barrier, by up to that much. Its own record lists a doubt.", "r²SCAN": 2.64, "r²SCAN+rVV10": 2.68, "PBEsol": 2.79, "RPBE": 2.52}, {"member": "O", "note": "Its own record lists a doubt.", "r²SCAN": 1.56, "r²SCAN+rVV10": 1.58, "PBEsol": 1.75, "RPBE": 1.46}, {"member": "F", "r²SCAN": 0.72, "r²SCAN+rVV10": 0.74, "PBEsol": 0.42, "RPBE": 0.49}, {"member": "Cl", "note": "In its lowest form the guest has taken a host atom's site, and pushed that atom out. This crystal has empty places, and in the lowest interstitial at least one of its atoms has left its own site, which may take a high barrier. The values assume that such an atom stays near, though it may go off altogether and leave the guest with a vacancy. By the quicker settings, the guest in the undisturbed crystal lies about 0.6 eV higher, and would have a higher solution energy, a stronger binding to vacancies and perhaps a lower barrier, by up to that much. With vacancies in equilibrium, r²SCAN has at most about 10^-5 of the guests as interstitials at 400 °C. Its own record lists a doubt.", "r²SCAN": 1.02, "r²SCAN+rVV10": 1.0, "PBEsol": 1.32, "RPBE": 1.1}], "agreement": {"margin": 0.03, "all methods": {"on_each_member's_sign": {"agree": 6, "disagree": 0}, "on_each_pair's_order": {"agree": 14, "disagree": 1}}, "r²SCAN+rVV10 against r²SCAN": {"on_each_member's_sign": {"agree": 6, "disagree": 0}, "on_each_pair's_order": {"agree": 15, "disagree": 0}, "mean_difference": 0.0133, "mean_absolute_difference_as_percent_of_the_mean_size": 1.3, "mean_absolute_difference_in_changes_between_members_as_percent_of_their_mean_size": 2.3}, "PBEsol against r²SCAN": {"on_each_member's_sign": {"agree": 6, "disagree": 0}, "on_each_pair's_order": {"agree": 14, "disagree": 1}, "mean_difference": 0.06, "mean_absolute_difference_as_percent_of_the_mean_size": 11.3, "mean_absolute_difference_in_changes_between_members_as_percent_of_their_mean_size": 24.4}, "RPBE against r²SCAN": {"on_each_member's_sign": {"agree": 6, "disagree": 0}, "on_each_pair's_order": {"agree": 14, "disagree": 1}, "mean_difference": -0.0833, "mean_absolute_difference_as_percent_of_the_mean_size": 7.3, "mean_absolute_difference_in_changes_between_members_as_percent_of_their_mean_size": 11.6}}}, {"quantity": "log₁₀ of a lone interstitial's diffusivity in m²/s, in the fastest direction at 400 °C, by transition-state theory with the guest's own vibrations", "methods_and_checks": [{"for": ["H"], "about": "Calculated in VASP, in an ideal crystal, at r²SCAN's structures, which began from learned potentials' searches. The other methods are single points. A check against measurements of hydrogen in compounds had too few cases for a verdict."}, {"for": ["B", "C", "O"], "about": "Calculated in VASP, in an ideal crystal, at r²SCAN's structures, which began from learned potentials' searches. The other methods are single points. A check against measurements of B, C, N or O in compounds had too few cases for a verdict."}, {"for": ["F", "Cl"], "about": "Calculated in VASP, in an ideal crystal, at r²SCAN's structures, which began from learned potentials' searches. The other methods are single points. We found no sound measurement for this sort of guest and host, so these values are unchecked."}], "members": [{"member": "H", "r²SCAN": -11.7, "r²SCAN+rVV10": -11.8, "PBEsol": -12.0, "RPBE": -11.3}, {"member": "B", "note": "This crystal has empty places, and in the lowest interstitial at least one of its atoms has left its own site, which may take a high barrier. The values assume that such an atom stays near, though it may go off altogether and leave the guest with a vacancy. By the quicker settings, the guest in the undisturbed crystal lies about 0.1 eV higher, and would have a higher solution energy, a stronger binding to vacancies and perhaps a lower barrier, by up to that much. Its own record lists a doubt.", "r²SCAN": -24.2, "r²SCAN+rVV10": -24.2, "PBEsol": -24.0, "RPBE": -23.6}, {"member": "C", "note": "This crystal has empty places, and in the lowest interstitial at least one of its atoms has left its own site, which may take a high barrier. The values assume that such an atom stays near, though it may go off altogether and leave the guest with a vacancy. By the quicker settings, the guest in the undisturbed crystal lies about 0.2 eV higher, and would have a higher solution energy, a stronger binding to vacancies and perhaps a lower barrier, by up to that much. Its own record lists a doubt.", "r²SCAN": -26.5, "r²SCAN+rVV10": -26.8, "PBEsol": -27.2, "RPBE": -25.3}, {"member": "O", "note": "Its own record lists a doubt.", "r²SCAN": -18.2, "r²SCAN+rVV10": -18.4, "PBEsol": -19.9, "RPBE": -17.7}, {"member": "F", "r²SCAN": -12.1, "r²SCAN+rVV10": -12.2, "PBEsol": -9.8, "RPBE": -10.3}, {"member": "Cl", "note": "In its lowest form the guest has taken a host atom's site, and pushed that atom out. This crystal has empty places, and in the lowest interstitial at least one of its atoms has left its own site, which may take a high barrier. The values assume that such an atom stays near, though it may go off altogether and leave the guest with a vacancy. By the quicker settings, the guest in the undisturbed crystal lies about 0.6 eV higher, and would have a higher solution energy, a stronger binding to vacancies and perhaps a lower barrier, by up to that much. With vacancies in equilibrium, r²SCAN has at most about 10^-5 of the guests as interstitials at 400 °C. Its own record lists a doubt.", "r²SCAN": -14.4, "r²SCAN+rVV10": -14.2, "PBEsol": -16.4, "RPBE": -14.9}], "agreement": {"margin": 0.3, "all methods": {"on_each_member's_sign": {"agree": 6, "disagree": 0}, "on_each_pair's_order": {"agree": 14, "disagree": 1}}, "r²SCAN+rVV10 against r²SCAN": {"on_each_member's_sign": {"agree": 6, "disagree": 0}, "on_each_pair's_order": {"agree": 15, "disagree": 0}, "mean_difference": -0.0833, "mean_absolute_difference_as_percent_of_the_mean_size": 0.8, "mean_absolute_difference_in_changes_between_members_as_percent_of_their_mean_size": 2.7}, "PBEsol against r²SCAN": {"on_each_member's_sign": {"agree": 6, "disagree": 0}, "on_each_pair's_order": {"agree": 14, "disagree": 1}, "mean_difference": -0.367, "mean_absolute_difference_as_percent_of_the_mean_size": 6.7, "mean_absolute_difference_in_changes_between_members_as_percent_of_their_mean_size": 24.2}, "RPBE against r²SCAN": {"on_each_member's_sign": {"agree": 6, "disagree": 0}, "on_each_pair's_order": {"agree": 14, "disagree": 1}, "mean_difference": 0.667, "mean_absolute_difference_as_percent_of_the_mean_size": 4.7, "mean_absolute_difference_in_changes_between_members_as_percent_of_their_mean_size": 12.3}}}]}